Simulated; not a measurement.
{"title": "Si₂H₆(g) + H* → Si₂H₅* + H₂(g), at a surface Ge atom on H-covered Ge(110)", "sort": "exchange with a surface group", "process": "epitaxy on Ge from the vapour, or its doping, pretreatment or contamination", "equation": "Si₂H₆(g) + H* → Si₂H₅* + H₂(g)", "surface": "H-covered Ge(110): unreconstructed. Each dangling bond bears H. The site is a surface Ge atom. In the equation, * marks a group on the surface.", "molecules": ["disilane"], "series": [{"series": "exchange with a surface group, as the reaction changes (crystal: Ge; face: (110); cover of the other sites: H; at a surface Ge atom)", "what_changes": "the reaction", "here": "Si₂H₆(g) + H* → Si₂H₅* + H₂(g)"}, {"series": "exchange with a surface group, as the crystal changes (reaction: Si₂H₆(g) + H* → Si₂H₅* + H₂(g); face: (110); cover of the other sites: H)", "what_changes": "the crystal", "here": "Ge, at a surface Ge atom"}, {"series": "exchange with a surface group, as the face changes (reaction: Si₂H₆(g) + H* → Si₂H₅* + H₂(g); crystal: Ge; cover of the other sites: H; at a surface Ge atom)", "what_changes": "the face", "here": "(110)"}], "method": {"slab": "The slab has 5 atomic layers, and was built at the bulk's r²SCAN+rVV10 lattice constants. Its lowest layer is held, as is the underside's ending of H. The top's reconstruction and cover were chosen, and weren't tested against others. For this record DFT relaxed all but the 24 held atoms of the slab's 84 (Ge₆₀H₂₄), in a periodic cell of 12.00 by 11.31 Å at 90° (1.36 nm²) that is 30 Å high.", "dft": "Plane-wave PAW DFT in our DFT code, with a cutoff of 510 eV (around which the plane waves fade out), a 2×2 mesh of k-points shifted from Γ by 0.5 and 0.5 of a step, Gaussian smearing of 0.02 eV and a dipole correction. Each gas is one molecule in a box, at the same cutoff. Structures were converged on r²SCAN+rVV10's own forces, to 0.03 eV/Å unless a doubt says otherwise, by our optimiser, in which a learned potential only chooses the next point. Each energy is then a single point with a search for lower electronic states, magnetic ones included. The values in HSE06-D3(BJ), rev-vdW-DF2, RPBE and ωB97M-V are such single points on r²SCAN+rVV10's structures, and not those methods' own minima or saddles. RPBE has no dispersion term, so can put a state that dispersion binds, as it does a large adsorbed molecule, far too high.", "search": "Paths were searched with the potential PET-MAD (PET-MAD-S 1.6, learned from r²SCAN without spin), with D3(BJ) added. From 2 choices of reacting atoms it relaxed 112 poses with the bonds half made, tried to climb from 22 of them to saddles, and drove the bonds from 10 other starts, and found 10 paths, repeats included. The choices were of these sorts: the two bonds swap partners; the molecule's Si atom gives one of its own H atoms to the leaving group, and takes the surface's. 6 of the lowest paths were then tried in DFT. The record gives one that runs downhill from the gas if there is one, and otherwise the lowest, preferring those without side reactions. Each saddle has a negative curvature in DFT, and was followed down on both sides. A lower path, or another reaction altogether, may exist. Any barrier between the gas and the path's start wasn't searched for in DFT.", "clusters": "A value “on a cluster” is the slab's in ωB97M-V, plus the named method's less ωB97M-V's on H16Ge4Si2, which is cut from each structure around the reacting atoms, with H on its 7 cut bonds. A gas is its own cluster. Those runs are our DFT code's, all-electron and scalar-relativistic, with the functionals in x2c-TZVPPall with added diffuse functions, and with no counterpoise correction. CCSD(T) is on restricted Hartree–Fock orbitals, with a frozen core and frozen natural orbitals, in x2c-TZVPPall, and MP2 adds the step to x2c-QZVPPall with diffuse functions, without extrapolating. Whatever the cluster leaves out, such as most of a molecule's binding by dispersion, stays the hybrid's. As a test of the cut, the change from r²SCAN+rVV10 to ωB97M-V in the barrier differs by 0.01 eV between cluster and slab, or 1% of that value.", "zero_point_terms": "They are harmonic, from the vibrations of 15 atoms at and around the reacting bonds, with all the others held. Each is for r²SCAN+rVV10's own states, and needn't suit a method whose value is between others.", "warnings": "The optimiser's points go through the program's interface for dynamics, which can warn of a trajectory's energy whenever the search jumps to an unrelated structure. A real change of electronic state at a given structure shows against its single point, and is then listed as a doubt."}, "known_errors": ["This sort of step hasn't been checked against measurements. Where 17 of our saddles' energies from the gas were set against experiments, mostly for small molecules on silicon and metals, r²SCAN+rVV10 was off by 0.38 eV on average (70% of their mean size), and too low in 16. On the same structures the error was 0.30 eV (55%) in rev-vdW-DF2, 0.28 eV (51%) in RPBE.", "In 94 random steps of this kind, a second search with two to four times the tries found a path more than 0.1 eV lower, or one with no barrier, in 6, where barriers averaged 1.0 eV. Six slower ones hadn't ended, and neither search can find a mechanism that wasn't among its routes.", "On our structures, mostly of non-metals, VASP's single points repeated 133 of r²SCAN+rVV10's barriers to 0.008 eV on average (1% of their mean size), and 159 reaction energies to 0.012 eV (1%). A finer k-mesh moved such values by under 0.01 eV on average (under 1%), and by 0.17 eV at most.", "Energies are electronic ones, extrapolated to no smearing, with no zero-point, thermal or entropy terms and no spin–orbit coupling. They hold for this slab and coverage, and the slab's size wasn't varied for this case."], "reacting_bonds": {"site_and_mechanism": "the molecule's Si atom gives one of its own H atoms to the leaving group, and takes the surface's", "bonds_to_form": ["Si86–Ge8", "Si86–H83", "H88–H87"], "bonds_to_break": ["Si86–H87", "Si86–H88", "Ge8–H83"]}, "outcome": "One saddle was found on the path.", "values": [{"quantity": "barrier", "definition": "The energy of the saddle less that of the path's start.", "eV": {"r²SCAN+rVV10": 2.1, "CCSD(T) on a cluster": 2.27, "HSE06-D3(BJ)": 2.13, "rev-vdW-DF2": 2.02, "RPBE": 2.08, "ωB97M-V": 2.2}, "agreement": "The slab's 4 methods with dispersion span 0.18 eV, or 9% of r²SCAN+rVV10's value.", "zero_point_term_to_add_eV": {"r²SCAN+rVV10": -0.1}}, {"quantity": "saddle's energy from the gas", "definition": "The energy of the saddle less that of the reactants apart. It's negative where the saddle lies below the gas's level.", "eV": {"r²SCAN+rVV10": 1.88, "CCSD(T) on a cluster": 2.0, "HSE06-D3(BJ)": 1.78, "rev-vdW-DF2": 1.78, "RPBE": 2.21, "ωB97M-V": 1.91}, "agreement": "The slab's 4 methods with dispersion agree on the sign, and span 0.13 eV, or 7% of r²SCAN+rVV10's value. RPBE, without dispersion, has the same sign as r²SCAN+rVV10.", "zero_point_term_to_add_eV": {"r²SCAN+rVV10": -0.08}}, {"quantity": "reverse barrier", "definition": "The energy of the saddle less that of the path's end.", "eV": {"r²SCAN+rVV10": 2.28, "CCSD(T) on a cluster": 2.44, "HSE06-D3(BJ)": 2.36, "rev-vdW-DF2": 2.22, "RPBE": 2.16, "ωB97M-V": 2.3}, "agreement": "The slab's 4 methods with dispersion span 0.14 eV, or 6% of r²SCAN+rVV10's value.", "zero_point_term_to_add_eV": {"r²SCAN+rVV10": -0.01}}, {"quantity": "largest rise", "definition": "Each method's own largest rise from one state to a later one, between the reactants and the products, among the states that it calculated. In r²SCAN+rVV10 it's from the path's start to the saddle.", "eV": {"r²SCAN+rVV10": 2.1, "CCSD(T) on a cluster": 2.27, "HSE06-D3(BJ)": 2.13, "rev-vdW-DF2": 2.02, "RPBE": 2.21, "ωB97M-V": 2.2}, "agreement": "The slab's 4 methods with dispersion span 0.18 eV, or 9% of r²SCAN+rVV10's value.", "zero_point_term_to_add_eV": {"r²SCAN+rVV10": -0.1}}, {"quantity": "adsorption energy", "definition": "The energy of the path's start less that of the reactants apart. It's negative where the gas binds, before it reacts. Only places near the reacting sites were searched.", "eV": {"r²SCAN+rVV10": -0.22, "CCSD(T) on a cluster": -0.28, "HSE06-D3(BJ)": -0.34, "rev-vdW-DF2": -0.23, "RPBE": 0.13, "ωB97M-V": -0.29}, "agreement": "The slab's 4 methods with dispersion agree on the sign, and span 0.12 eV, or 55% of r²SCAN+rVV10's value. RPBE, without dispersion, has the opposite sign to r²SCAN+rVV10.", "zero_point_term_to_add_eV": {"r²SCAN+rVV10": 0.03}}, {"quantity": "reaction energy", "definition": "The energy of the products apart less that of the reactants apart. It's negative where the step releases energy. The surface after was relaxed from this path's end, and may not be in its lowest form.", "eV": {"r²SCAN+rVV10": -0.38, "CCSD(T) on a cluster": -0.41, "HSE06-D3(BJ)": -0.54, "rev-vdW-DF2": -0.41, "RPBE": 0.06, "ωB97M-V": -0.36}, "agreement": "The slab's 4 methods with dispersion agree on the sign, and span 0.18 eV, or 47% of r²SCAN+rVV10's value. RPBE, without dispersion, has the opposite sign to r²SCAN+rVV10.", "zero_point_term_to_add_eV": {"r²SCAN+rVV10": -0.1}}, {"quantity": "reaction energy before anything leaves", "definition": "The energy of the path's end less that of the reactants apart.", "eV": {"r²SCAN+rVV10": -0.4, "CCSD(T) on a cluster": -0.44, "HSE06-D3(BJ)": -0.58, "rev-vdW-DF2": -0.44, "RPBE": 0.05, "ωB97M-V": -0.39}, "agreement": "The slab's 4 methods with dispersion agree on the sign, and span 0.19 eV, or 47% of r²SCAN+rVV10's value. RPBE, without dispersion, has the opposite sign to r²SCAN+rVV10.", "zero_point_term_to_add_eV": {"r²SCAN+rVV10": -0.07}}, {"quantity": "desorption energy of what leaves", "definition": "The energy of the products apart less that of the path's end. It includes the surface's relaxation afterwards, and no barrier to it was searched for.", "eV": {"r²SCAN+rVV10": 0.02, "CCSD(T) on a cluster": 0.03, "HSE06-D3(BJ)": 0.04, "rev-vdW-DF2": 0.03, "RPBE": 0.0, "ωB97M-V": 0.03}, "agreement": "The slab's 4 methods with dispersion agree on the sign, and span 0.02 eV.", "zero_point_term_to_add_eV": {"r²SCAN+rVV10": -0.03}}], "rate_constants": {"about": "log₁₀ of rates in s⁻¹ over one saddle at one site, by harmonic transition-state theory. Each takes its method's energies, and r²SCAN+rVV10's quantum vibrations of the atoms that the zero-point terms cover, with those under 50 cm⁻¹ raised to that. The spread is that of the methods with dispersion. It isn't the whole error, since tunnelling, other paths, anharmonic motion and the other atoms' entropy are left out. None is given where a barrier is too low for the theory, or from a molecule that the method binds by under 3kT. They haven't been checked against measurements, and aren't rates of growth or etching.", "tables": [{"of": "From the gas over the saddle. It's for a free site and an ideal gas at 1 Torr, and holds while adsorbed molecules mostly desorb again. None is given where they would mostly fill the site.", "rates": [{"celsius": 300, "log10_per_second": {"r²SCAN+rVV10": -12.8, "CCSD(T) on a cluster": -13.9, "HSE06-D3(BJ)": -12.0, "rev-vdW-DF2": -12.0, "RPBE": -15.8, "ωB97M-V": -13.1}, "spread_in_decades": 1.9}, {"celsius": 400, "log10_per_second": {"r²SCAN+rVV10": -10.3, "CCSD(T) on a cluster": -11.2, "HSE06-D3(BJ)": -9.6, "rev-vdW-DF2": -9.6, "RPBE": -12.8, "ωB97M-V": -10.5}, "spread_in_decades": 1.6}, {"celsius": 500, "log10_per_second": {"r²SCAN+rVV10": -8.4, "CCSD(T) on a cluster": -9.2, "HSE06-D3(BJ)": -7.8, "rev-vdW-DF2": -7.8, "RPBE": -10.6, "ωB97M-V": -8.6}, "spread_in_decades": 1.4}]}, {"of": "From the path's start over the saddle. The molecule can desorb instead, so this doesn't rank gases by how readily they react.", "rates": [{"celsius": 300, "log10_per_second": {"r²SCAN+rVV10": -4.6, "CCSD(T) on a cluster": -6.1, "HSE06-D3(BJ)": -4.8, "rev-vdW-DF2": -3.8, "RPBE": null, "ωB97M-V": -5.4}, "spread_in_decades": 2.3}, {"celsius": 400, "log10_per_second": {"r²SCAN+rVV10": -1.9, "CCSD(T) on a cluster": -3.2, "HSE06-D3(BJ)": -2.1, "rev-vdW-DF2": -1.3, "RPBE": null, "ωB97M-V": -2.6}, "spread_in_decades": 1.9}, {"celsius": 500, "log10_per_second": {"r²SCAN+rVV10": null, "CCSD(T) on a cluster": -1.1, "HSE06-D3(BJ)": -0.1, "rev-vdW-DF2": 0.6, "RPBE": null, "ωB97M-V": -0.5}}]}]}, "states": {"about": "All of these are r²SCAN+rVV10's, unless a key names another method. An atom's number is its place in the cell, and a bonded neighbour is any atom within about 1.3 times the sum of the covalent radii, which at a saddle can be a mere contact. Energies count from the surface before the step, with any arriving gas far away. An imaginary wavenumber is from DFT's curvature along a direction that the optimiser's model gave, so its size is a lower limit. Stiff vibrations are the harmonic ones above 1300 cm⁻¹, of the atoms around the reacting bonds alone. Bader's charges are left out where their basins were doubtful, and on a slab with covalent bonds between like atoms, where their signs can mislead. Löwdin's are on another scale, and are too positive by the electrons that their orbitals miss, as their mean shows. A slab's gap and edges are those of the whole thin slab at its k-points, surface states and underside included, so they aren't the material's own. Those points omit Γ, so they can overstate even the slab's gap, and serve only to compare states. Where a molecule has no bound empty level, its LUMO is a state of its box. The dipole is the whole cell's, and is positive where its positive end is on top.", "in_order": [{"state": "the surface before the step", "is": "a minimum", "lengths_Å": {"Ge8–H83": 1.54}, "stiff_vibrations_per_cm": [2039, 2040, 2044], "bonded_neighbours_Å": {"Ge8": "H83 1.54, Ge5 2.43, Ge4 2.43, Ge20 2.44", "H83": "Ge8 1.54"}, "loewdin_charges_e": {"Ge8": 0.09, "H83": -0.02, "mean of all atoms": 0.03}, "gap_eV": {"r²SCAN+rVV10": 2.12, "HSE06-D3(BJ)": 2.48}, "band_edges_from_the_vacuum_eV": {"r²SCAN+rVV10": {"highest_filled": -4.96, "lowest_empty": -2.84}, "HSE06-D3(BJ)": {"highest_filled": -5.13, "lowest_empty": -2.65}}, "dipole_e_Å": 0.01}, {"state": "the arriving gas", "is": "a molecule of Si₂H₆", "lengths_Å": {"H88–H87": 2.41, "Si86–H87": 1.48, "Si86–H88": 1.48}, "stiff_vibrations_per_cm": [2209, 2214, 2215, 2216, 2224, 2225], "bonded_neighbours_Å": {"Si86": "H89 1.48, H88 1.48, H87 1.48, Si85 2.34", "H87": "Si86 1.48", "H88": "Si86 1.48"}, "loewdin_charges_e": {"Si86": 0.4, "H87": -0.07, "H88": -0.07, "mean of all atoms": 0.05}, "homo_lumo_gap_eV": {"r²SCAN+rVV10": 7.19, "HSE06-D3(BJ)": 7.45}}, {"state": "the path's start", "is": "a minimum", "energy_eV": -0.22, "lengths_Å": {"Si86–Ge8": 4.38, "Si86–H83": 3.36, "H88–H87": 2.41, "Si86–H87": 1.49, "Si86–H88": 1.49, "Ge8–H83": 1.54}, "bonded_neighbours_Å": {"Ge8": "H83 1.54, Ge20 2.43, Ge4 2.43, Ge5 2.43", "H83": "Ge8 1.54", "Si86": "H87 1.49, H89 1.49, H88 1.49, Si85 2.34", "H87": "Si86 1.49", "H88": "Si86 1.49"}, "loewdin_charges_e": {"Ge8": 0.09, "H83": -0.04, "Si86": 0.39, "H87": -0.06, "H88": -0.06, "mean of all atoms": 0.03}, "gap_eV": {"r²SCAN+rVV10": 2.12, "HSE06-D3(BJ)": 2.48}, "dipole_e_Å": 0.0}, {"state": "the saddle", "is": "a saddle", "energy_eV": 1.88, "lengths_Å": {"Si86–Ge8": 3.83, "Si86–H83": 3.0, "H88–H87": 1.07, "Si86–H87": 1.56, "Si86–H88": 1.64, "Ge8–H83": 1.54}, "angles_deg": {"H87–Si86–Ge8": 171, "H88–Si86–Ge8": 135, "H83–Ge8–Si86": 47, "H87–Si86–H83": 153, "H88–Si86–H83": 114, "Ge8–H83–Si86": 111, "Si86–H87–H88": 75, "Si86–H88–H87": 66}, "imaginary_wavenumber_per_cm": 779, "bonded_neighbours_Å": {"Ge8": "H83 1.54, Ge5 2.43, Ge20 2.43, Ge4 2.43", "H83": "Ge8 1.54", "Si86": "H89 1.50, H87 1.56, H88 1.64, Si85 2.35", "H87": "Si86 1.56", "H88": "Si86 1.64"}, "loewdin_charges_e": {"Ge8": 0.08, "H83": -0.04, "Si86": 0.03, "H87": 0.08, "H88": 0.13, "mean of all atoms": 0.03}, "gap_eV": {"r²SCAN+rVV10": 2.12, "HSE06-D3(BJ)": 2.48}, "dipole_e_Å": 0.05}, {"state": "the path's end", "is": "a minimum", "energy_eV": -0.4, "lengths_Å": {"Si86–Ge8": 2.39, "Si86–H83": 1.49, "H88–H87": 0.74, "Si86–H87": 4.28, "Si86–H88": 4.12, "Ge8–H83": 3.29}, "stiff_vibrations_per_cm": [2033, 2040, 2187, 2204, 2209, 2213, 2217, 4423], "bonded_neighbours_Å": {"Ge8": "Si86 2.39, Ge4 2.44, Ge5 2.44, Ge20 2.45", "H83": "Si86 1.49", "Si86": "H83 1.49, H89 1.49, Si85 2.34, Ge8 2.39", "H87": "H88 0.74", "H88": "H87 0.74"}, "loewdin_charges_e": {"Ge8": -0.02, "H83": -0.07, "Si86": 0.27, "H87": 0.04, "H88": 0.04, "mean of all atoms": 0.03}, "gap_eV": {"r²SCAN+rVV10": 2.1, "HSE06-D3(BJ)": 2.46}, "dipole_e_Å": 0.02}, {"state": "the surface after the step", "is": "a minimum", "lengths_Å": {"Si86–Ge8": 2.39, "Si86–H83": 1.49, "Ge8–H83": 3.29}, "stiff_vibrations_per_cm": [2032, 2039, 2183, 2205, 2209, 2214, 2219], "bonded_neighbours_Å": {"Ge8": "Si86 2.39, Ge4 2.44, Ge5 2.44, Ge20 2.45", "H83": "Si86 1.49", "Si86": "H83 1.49, H89 1.49, Si85 2.34, Ge8 2.39"}, "loewdin_charges_e": {"Ge8": -0.03, "H83": -0.06, "Si86": 0.27, "mean of all atoms": 0.03}, "gap_eV": {"r²SCAN+rVV10": 2.1, "HSE06-D3(BJ)": 2.46}, "band_edges_from_the_vacuum_eV": {"r²SCAN+rVV10": {"highest_filled": -4.96, "lowest_empty": -2.86}, "HSE06-D3(BJ)": {"highest_filled": -5.13, "lowest_empty": -2.67}}, "dipole_e_Å": 0.01}, {"state": "the leaving gas", "is": "a molecule of H₂", "lengths_Å": {"H88–H87": 0.74}, "stiff_vibrations_per_cm": [4429], "bonded_neighbours_Å": {"H87": "H88 0.74", "H88": "H87 0.74"}, "loewdin_charges_e": {"H87": 0.04, "H88": 0.04, "mean of all atoms": 0.04}, "homo_lumo_gap_eV": {"r²SCAN+rVV10": 10.91, "HSE06-D3(BJ)": 11.49}}]}, "structures": {"about": "Positions in Å of the reacting groups and the atoms that hold them, with the vacuum along +z. The slab is periodic in its plane, so two bonded atoms may be printed a cell apart. The minima and saddles are r²SCAN+rVV10's.", "the path's start": "Ge4 2.00 4.26 15.20; Ge5 6.00 4.27 15.20; Ge8 4.00 5.65 15.18; Ge20 4.00 7.07 13.20; H83 3.99 6.58 16.40; Si85 5.03 6.45 19.14; Si86 2.88 5.60 19.41; H87 2.93 4.16 19.78; H88 2.18 6.33 20.50; H89 2.07 5.73 18.17; H90 4.98 7.84 18.62; H91 5.72 6.47 20.47; H92 5.84 5.62 18.22", "the saddle": "Ge4 1.99 4.25 15.19; Ge5 6.00 4.27 15.21; Ge8 3.99 5.64 15.17; Ge20 4.00 7.07 13.20; H83 3.97 6.58 16.40; Si85 4.94 6.68 19.07; Si86 3.24 5.07 18.88; H87 2.74 4.99 20.36; H88 2.88 6.04 20.17; H89 2.06 5.77 18.28; H90 4.53 8.07 18.75; H91 5.48 6.64 20.46; H92 6.06 6.32 18.15", "the path's end": "Ge4 2.00 4.24 15.17; Ge5 5.99 4.25 15.18; Ge8 3.99 5.65 15.25; Ge20 4.00 7.08 13.26; H83 4.33 8.06 17.45; Si85 5.03 5.34 18.92; Si86 3.83 6.66 17.41; H87 1.80 4.50 20.50; H88 1.62 5.21 20.57; H89 2.39 6.68 17.79; H90 4.87 5.84 20.31; H91 4.55 3.94 18.85; H92 6.47 5.36 18.56"}, "run_times": ["relaxations with the learned potential PET-MAD and D3(BJ) (84 atoms): 24 s on 8 vCPUs (AMD EPYC).", "search for the step's paths with the learned potential PET-MAD and D3(BJ) (92 atoms): 3,990 s on 16 vCPUs (AMD EPYC).", "r²SCAN+rVV10 relaxation in our DFT code, with the learned potential PET-MAD choosing the steps, 5 runs (84 to 92 atoms): 70 to 194 s each on 16 vCPUs (AMD EPYC, Intel Xeon).", "r²SCAN+rVV10 single point in our DFT code, with a search for lower electronic states, 8 runs (84 to 92 atoms): 122 to 223 s each on 16 vCPUs (AMD EPYC, Intel Xeon).", "r²SCAN+rVV10 relaxation of a molecule in our DFT code, with the learned potential PET-MAD choosing the steps, 2 runs (2 to 8 atoms): 16 to 25 s each on 8 vCPUs (AMD EPYC, Intel Xeon).", "r²SCAN+rVV10 single point of a molecule in our DFT code, with a search for lower electronic states, 2 runs (2 to 8 atoms): 23 to 25 s each on 8 vCPUs (AMD EPYC, Intel Xeon).", "r²SCAN+rVV10 search for saddles and their ends in our DFT code, with the learned potential PET-MAD choosing the steps (92 atoms): 2,680 s on 16 vCPUs (AMD EPYC).", "rev-vdW-DF2 single point of a molecule in our DFT code, with a search for lower electronic states, 2 runs (2 to 8 atoms): 11 to 21 s each on 8 vCPUs (AMD EPYC, Intel Xeon).", "RPBE single point of a molecule in our DFT code, with a search for lower electronic states, 2 runs (2 to 8 atoms): 6 to 10 s each on 8 vCPUs (AMD EPYC, Intel Xeon).", "HSE06-D3(BJ) single point of a molecule in our DFT code, with a search for lower electronic states, 2 runs (2 to 8 atoms): 13 to 18 s each on 8 vCPUs (AMD EPYC, Intel Xeon).", "ωB97M-V single point of a molecule in our DFT code, with a search for lower electronic states, 2 runs (2 to 8 atoms): 54 to 81 s each on 8 vCPUs (AMD EPYC, Intel Xeon).", "rev-vdW-DF2 single point in our DFT code, with a search for lower electronic states (84 atoms): 78 s on 16 vCPUs (AMD EPYC).", "RPBE single point in our DFT code, with a search for lower electronic states (84 atoms): 113 s on 16 vCPUs (AMD EPYC).", "HSE06-D3(BJ) single point in our DFT code, with a search for lower electronic states (84 atoms): 20 s on one H200.", "ωB97M-V single point in our DFT code, with a search for lower electronic states (84 atoms): 64 s on one H200.", "rev-vdW-DF2 single points on 4 structures in our DFT code, with a search for lower electronic states (92 atoms): 414 s on 16 vCPUs (AMD EPYC).", "RPBE single points on 4 structures in our DFT code, with a search for lower electronic states (92 atoms): 380 s on 16 vCPUs (AMD EPYC).", "HSE06-D3(BJ) single points on 4 structures in our DFT code, with a search for lower electronic states (92 atoms): 4,521 s on 16 vCPUs (AMD EPYC).", "ωB97M-V single points on 4 structures in our DFT code, with a search for lower electronic states (92 atoms): 12,741 s on 16 vCPUs (AMD EPYC).", "r²SCAN+rVV10 force constants by finite differences in our DFT code, 5 runs (84 to 92 atoms): 544 to 5,045 s each on 16 vCPUs (AMD EPYC, Intel Xeon).", "r²SCAN+rVV10 force constants by finite differences in our DFT code, 2 runs (2 to 8 atoms): 72 to 80 s each on 8 vCPUs (AMD EPYC, Intel Xeon).", "single points of a molecule or a capped cluster in HSE06-D3(BJ), ωB97M-V, r²SCAN+rVV10, in a triple-zeta basis, in our DFT code, 7 runs (2 to 22 atoms): 4 to 64 s each on 8 vCPUs (AMD EPYC, AMD EPYC 9755, Intel Xeon).", "CCSD(T) of a molecule or a capped cluster in a triple-zeta basis, with MP2 in a quadruple-zeta one, in our DFT code, 5 runs (14 to 22 atoms): 37 to 320 s each on 16 vCPUs (AMD EPYC, AMD EPYC 9755, Intel Xeon).", "CCSD(T) of a molecule or a capped cluster in a triple-zeta basis, with MP2 in a quadruple-zeta one, in our DFT code, 2 runs (2 to 8 atoms): 4 to 6 s each on 8 vCPUs (AMD EPYC)."]}